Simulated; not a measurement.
{"formula": "Ba3SrMg2", "space_group": "P4/mmm", "property": "orbital make-up of the electronic states", "method": {"name": "r²SCAN, with Löwdin's projections of the states", "program": "our DFT code", "known_error": "In our tests on 61 crystals, our DFT code and VASP agreed within 0.05 eV on a centre and 1 point on a share nine times in ten, but another choice of orbitals often changes a share by 10 to 60% of itself, and typically moves a centre by 0.1 eV, or by 0.3 for an early metal's d and 0.7 for a metal's p."}, "notes": ["Our DFT code projects the states on free atoms' orbitals, made orthogonal by Löwdin's method, and our own script averages over energy, so counts and shares are approximate.", "A shell's centre is the mean energy of the middle 80% of its filled states, over all its element's atoms, and its marks are the means around their 10% and 90% points. Its count includes its share of the bonds, so a formally empty shell has one too.", "Energies are from the Fermi level, and states are counted down to −17 eV. A shell may have gaps between its marks, so its centre is a mean and needn't be a level. Weight in a distant band can pull a mark far out, and the centre too.", "Densities of states are of both spins, and are converged to about 5%, except beside narrow peaks and in dips. Those at the Fermi level are averaged over about 0.1 eV, so beside a steep edge they take in its tail.", "The rest of the states lies in shells that aren't named, such as most elements' outer s, or in no orbital, as between the atoms. Most metals' empty p shells aren't projected on, so their neighbours' counts and shares take in part of that weight.", "The empty d shells of Ba and Sr are projected on for the shares, and not for the counts.", "The d shells of Ba and Sr are wide enough to take in part of the neighbours' states, so their weight at the Fermi level can be too high.", "These states are calculated without spin–orbit coupling, which would split Ba 5p."], "structure": {"cell": {"a": 4.378, "c": 15.251}, "sites": [["Ba", "1a", 0, 0, 0], ["Ba", "2g", 0, 0, 0.2861], ["Sr", "1d", 0.5, 0.5, 0.5], ["Mg", "2h", 0.5, 0.5, 0.1452]], "relaxed_in": "r²SCAN", "starting_structure": "a calculated one from the Alexandria database"}, "values": {"filled_shells": {"Ba 5p": {"electrons_per_atom": 6.0, "centre_eV": -14.39, "lower_mark_eV": -14.5, "upper_mark_eV": -14.2}}, "states_at_the_fermi_level_per_eV_per_atom": 0.85, "mean_states_per_eV_per_atom_in_ranges_from_the_fermi_level": {"−1.5 to 0 eV": 0.76, "−0.3 to 0 eV": 1.1, "0 to 0.3 eV": 0.84, "0 to 1.5 eV": 1.17}, "shares_at_the_fermi_level_percent": {"Ba 5d": 63, "Sr 4d": 10, "the rest": 27}, "states_at_the_fermi_level_per_eV_per_atom_of_its_element": {"Ba 5d": 1.07, "Sr 4d": 0.49}}, "ground_state": {"method": "r²SCAN", "program": "our DFT code", "energy_above_hull_meV_per_atom": null, "magnetic_order": "antiferromagnetic"}, "notes_on_the_results": {"notes": ["Within 1.5 eV of the Fermi level the density of states, per eV and atom and averaged over about 0.1 eV, is highest (1.50) at +0.55 eV. Within 1.5 eV of the Fermi level it is lowest (0.30) at −1.35 eV.", "The remaining notes are on the crystal's structure and ground state.", "The spin density's absolute value adds up to 1.06 μB per formula unit, and the moments within atomic spheres, without their signs, to 0.08. Before it's relaxed, this state lies 8.3 meV per atom below the one without spin. DFT often gives a metal weak moments that the real one lacks, so this one's may not be real.", "The energy above the hull has no value, since the competing phases weren't searched for spins that no one atom holds, which could lower them too."]}, "run_times": {"this_property": ["Our DFT code, r²SCAN single point with density of states, 2 runs (12 atoms, 96 k-points, 600-point k-mesh for the density of states, spin-polarised): 5.0 to 7.6 min each on 4 vCPUs (Intel Xeon).", "Our DFT code, r²SCAN single point with density of states, 2 runs (12 atoms, 96 k-points, 600-point k-mesh for the density of states, spin-polarised): 3.4 to 5.9 min each on 16 vCPUs (Intel Xeon).", "Together these used 3.3 vCPU-hours.", "Of these, the runs added for the analysis of the shells (methods run: r²SCAN) used 84 vCPU-minutes.", "Of these, the runs added for the analysis of the Fermi level (methods run: r²SCAN) used 1.9 vCPU-hours.", "A calculation may also rest on runs that weren't added for it."]}}